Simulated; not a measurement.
{"step": "a step that breaks Ga139–O154, O197–Al275 and H286–H287 and forms Ga139–H286 and O154–H287, which the search gave in place of Al–O + H₂ → Al–H + H–O", "site": "one of the stack's own Al–O bonds", "place": "1.6 Å into the amorphous Al₂O₃ from interface 1, the Ga face, (0001), of GaN under Al₂O₃", "stack": "Al₂O₃ on GaN(0001)", "model": "The clean cell has 285 atoms and is 11.5 × 11.5 Å in the plane. It repeats 13 Å of GaN and 11 Å of amorphous Al₂O₃, with no vacuum. The cell is a periodic stack of 13 Å of GaN(0001), at its own r²SCAN lattice in the plane, and 11 Å of amorphous Al₂O₃, of about 3.2 g/cm³. The channel's two faces have 14 Ga–O, 12 N–Al, 3 N–H and 1 Ga–H bonds. The film has just enough oxygen to close every shell. The learned potentials NEP89 and PET-MAD melted the film and cooled it over about 110 ps, with restraints that kept the faces' chosen bonds, the layers and a small dipole, and hindered its crystallising. It was chosen from several such quenches for a clean gap and a weak field in the channel, in r²SCAN. r²SCAN made and undid 24 defects in it, to let it settle, and relaxed its atoms and its period. A real interface has many local structures, and this is only one model. The disorder of so small a cell leaves a built-in field of about 0.9 V/nm in the film, in HSE06, which shifts its levels with depth. The Al₂O₃ has partly ordered, following the crystal, with its O in five planes, so it is no true glass, though its band edges are taken as the glass's.", "method": "Plane-wave PAW DFT in our DFT code, with waves that fade out about a cutoff of 510 eV and end at 561, the one k-point (¼, ¼, ¼) and 0.01 eV of Gaussian smearing. A model of springs sketched routes for this step, with its possible partners and the sides from which they meet. A learned potential followed those, and proposed 2 routes. The meta-GGA r²SCAN took a single point at each one's top, and relaxed the ends of each, with all atoms free in a fixed lattice. It ran a climbing-image nudged elastic band of five inner images on 1 of them. The screened hybrid HSE06 then relaxed that route's ends and band again. The values in the double range-separated hybrid HISS are single points on HSE06's structures. The values in r²SCAN+rVV10 and the GGA RPBE are single points on r²SCAN's structures. The periodic images of each stage's fitted dipole are removed by this study's own model of layered dielectrics. Every functional's start, top and end were solved with a search for lower electronic states. This is one step at one site of one model, and another mechanism can be lower. The energies have no vibrations, tunnelling or temperature.", "known_errors": "Against 10 measured activation energies of H₂'s reaction with dangling bonds and of the H's loss, with zero-point terms, HSE06 was 0.35 eV off on average (16% of their size). That missed our marks, but beat predicting no change between like cases. The others' mean misses were: HISS 0.36 eV (17%), r²SCAN 0.39 eV (18%). At the Si and Ge of a channel, its barriers counted from H₂ in the gas were on average 0.33 eV too low (21%), and its energies to free an H atom 0.48 eV too high (18%). Some of the measured barriers count from H₂ dissolved in the oxide, which could move that first error by 0.1 eV (6%) either way. Those are all in Si, SiGe, SiC or SiO₂, and no other material's, passivant's or step's energy was checked. In 162 cases drawn at random, a wider search from another seed found a top over 0.1 eV lower in r²SCAN for 11, by up to 1.05 eV (65% of its barrier). In 124 cases, VASP's r²SCAN barrier on the same structures differed by 0.01 eV on average (0.9%).", "notes": ["The path was begun for the named step, so a more direct one between these ends can be much lower.", "In HSE06 and r²SCAN no part of the molecule ends on the bond's own Al275.", "The two paths differ in whether Al214–O238 changes, so some of the functionals' spread may come from that."], "conventions": "The reaction energy is the end's less the start's. Each is this route's own local minimum, with the reactants or the products side by side, and their lowest form can lie well under it. Atoms keep their numbers in the clean stack, but for added ones and the site's own H, which follow those, and z runs across the layers. Each near atom is given in one periodic image, so a bond may cross the cell's edge. An IAO charge is an atom's charge in our DFT code's intrinsic atomic orbitals.", "bonds_in_HSE06": {"broken": ["Ga139–O154", "O197–Al275", "H286–H287"], "formed": ["Ga139–H286", "O154–H287"]}, "barrier_eV": {"HSE06": 0.83, "HISS": 0.92, "r²SCAN": 0.87, "r²SCAN+rVV10": 0.88, "RPBE": 0.91}, "reverse_barrier_eV": {"HSE06": 0.44, "HISS": 0.55, "r²SCAN": 0.37, "r²SCAN+rVV10": 0.38, "RPBE": 0.33}, "reaction_energy_eV": {"HSE06": 0.39, "HISS": 0.37, "r²SCAN": 0.49, "r²SCAN+rVV10": 0.51, "RPBE": 0.58}, "eV over the neutral site alone and H₂ in the gas": {"start": {"HSE06": 0.93, "HISS": 0.86, "r²SCAN": 0.86, "r²SCAN+rVV10": 0.74, "RPBE": 1.32}, "top": {"HSE06": 1.76, "HISS": 1.77, "r²SCAN": 1.73, "r²SCAN+rVV10": 1.63, "RPBE": 2.23}, "end": {"HSE06": 1.32, "HISS": 1.23, "r²SCAN": 1.36, "r²SCAN+rVV10": 1.25, "RPBE": 1.89}}, "agreement_of_the_functionals": {"spread_of_the_barrier": "0.09 eV, or 11% of HSE06's barrier", "all_give_the_reaction_energy_one_sign": true}, "paths": {"HSE06": {"distance_along_it_angstrom": [0.0, 1.5, 2.94, 3.96, 5.23, 6.46, 7.54], "uncorrected_energy_eV": [0.0, 0.08, 0.83, 0.49, 0.63, 0.48, 0.39], "lengths_angstrom": {"Ga139–O154": [1.95, 1.99, 2.63, 2.97, 3.26, 3.46, 3.48], "Ga139–H286": [3.37, 2.78, 1.85, 1.61, 1.53, 1.52, 1.57], "O154–H287": [2.26, 1.94, 1.3, 1.0, 0.98, 1.01, 1.03], "O197–Al275": [2.04, 2.05, 2.08, 2.08, 2.39, 2.88, 2.97], "Al275–H286": [3.58, 3.64, 3.19, 3.02, 2.66, 2.21, 2.61], "H286–H287": [0.73, 0.74, 0.9, 1.26, 1.89, 2.44, 2.71]}}, "r²SCAN": {"distance_along_it_angstrom": [0.0, 1.01, 1.89, 3.06, 4.31, 5.67, 7.24], "uncorrected_energy_eV": [0.0, 0.03, 0.15, 0.87, 0.73, 0.74, 0.5], "lengths_angstrom": {"Ga139–O154": [1.95, 1.97, 2.02, 2.62, 3.05, 3.36, 3.49], "Ga139–H286": [3.35, 3.02, 2.53, 1.83, 1.57, 1.51, 1.58], "O154–H287": [2.27, 2.08, 1.85, 1.28, 0.99, 1.0, 1.03], "O197–Al275": [2.05, 2.06, 2.07, 2.08, 2.17, 2.72, 3.0], "Al214–O238": [2.64, 2.62, 2.64, 2.65, 2.68, 2.62, 2.24], "Al275–H286": [3.58, 3.63, 3.56, 3.2, 2.97, 2.59, 2.66], "H286–H287": [0.73, 0.74, 0.74, 0.92, 1.37, 2.11, 2.73]}}}, "hydrogen's_vibrations_in_r²SCAN": {"moving_atoms_with_all_others_held": ["H286", "H287"], "harmonic_modes_per_cm": {"start": [382, 424, 607, 691, 781, 4490], "top": ["583i", 740, 1043, 1294, 1406, 2145], "end": [547, 751, 921, 1253, 1959, 2396], "H₂ in the gas": [4437]}, "zero_point_energy_to_add_eV": {"barrier": {"H": -0.046, "D": -0.033}, "top_over_H₂_in_the_gas": {"H": 0.14, "D": 0.1}, "reverse_barrier": {"H": -0.074, "D": -0.053}, "reaction_energy": {"H": 0.028, "D": 0.02}}}, "rates": {"about": "Estimates as (kT/h) exp(−barrier/kT), with any zero-point term above, and with no entropy or tunnelling. They are for atoms that already lie as at that end, so the supply of a reactant isn't in them. A barrier under 0.15 eV has none, nor has a path with no top between its ends, or an end that is held or that lies over a dip. The isotope ratio is from the harmonic partition functions of the modes above. An error of 0.1 eV is a factor of 18 at 125 °C, and of 6 at 400 °C.", "forward at 125 °C": {"log10_per_second": {"HSE06": 3.0, "HISS": 1.9, "r²SCAN": 2.5, "r²SCAN+rVV10": 2.4, "RPBE": 2.0}, "spread_in_decades": 1.1, "rate_over_that_with_D_for_every_moving_H": 2.4}, "forward at 400 °C": {"log10_per_second": {"HSE06": 7.3, "HISS": 6.6, "r²SCAN": 7.0, "r²SCAN+rVV10": 6.9, "RPBE": 6.7}, "spread_in_decades": 0.7, "rate_over_that_with_D_for_every_moving_H": 2.1}, "reverse at 125 °C": {"log10_per_second": {"HSE06": 8.3, "HISS": 6.9, "r²SCAN": 9.2, "r²SCAN+rVV10": 9.0, "RPBE": 9.7}, "spread_in_decades": 2.8, "rate_over_that_with_D_for_every_moving_H": 2.2}, "reverse at 400 °C": {"log10_per_second": {"HSE06": 10.4, "HISS": 9.6, "r²SCAN": 10.9, "r²SCAN+rVV10": 10.9, "RPBE": 11.2}, "spread_in_decades": 1.6, "rate_over_that_with_D_for_every_moving_H": 1.7}}, "electrons_in_HSE06": {"gap of GaN, eV": 3.21, "start": {"iao_charges": {"H286": 0.01, "H287": 0.0, "O154": -0.82, "Al275": 1.28}}, "top": {"iao_charges": {"H286": -0.13, "H287": 0.23, "O154": -0.84, "Al275": 1.29}, "localised orbitals over the valence edge of GaN": [{"eV": -0.46, "spin": "both", "filling": 1.0, "largest_shares": {"O154": 0.09, "H286": 0.08, "N125": 0.05, "H159": 0.04}}]}, "end": {"iao_charges": {"H286": -0.19, "H287": 0.38, "O154": -0.81, "Al275": 1.33}}}, "ends_in_HSE06": {"start": [{"atom": "H286", "bonds_angstrom": {"H287": 0.735}}, {"atom": "H287", "bonds_angstrom": {"H286": 0.735}}, {"atom": "O154", "bonds_angstrom": {"Al276": 1.783, "Ga139": 1.953, "Al275": 1.98}, "bond_angles_degrees": [110.5, 123.9, 125.6]}, {"atom": "Al275", "bonds_angstrom": {"O165": 1.889, "O151": 1.904, "O176": 1.913, "O154": 1.98, "O197": 2.042, "O267": 2.13}}], "end": [{"atom": "H286", "bonds_angstrom": {"Ga139": 1.574}}, {"atom": "H287", "bonds_angstrom": {"O154": 1.028}}, {"atom": "O154", "bonds_angstrom": {"H287": 1.028, "Al276": 1.791, "Al275": 1.888}, "bond_angles_degrees": [100.1, 122.4, 134.4]}, {"atom": "Al275", "bonds_angstrom": {"O165": 1.797, "O176": 1.821, "O151": 1.871, "O154": 1.888, "O267": 2.135}}]}, "near_atoms_in_HSE06_angstrom": {"start": {"H287": [0.85, 0.31, 1.2], "H286": [1.42, 0.02, 0.84], "O154": [-0.99, -0.56, 0.21], "Ga139": [-0.8, -0.15, -1.69], "Al276": [-0.3, -2.0, 0.99], "Al275": [-2.05, 0.85, 1.12], "O151": [-1.36, 2.34, 0.15], "O197": [-0.47, 1.31, 2.33], "N124": [0.57, -1.35, -2.37], "O157": [2.85, -0.92, -0.09], "O158": [1.45, 2.52, 0.16], "Al230": [-0.01, 2.81, 1.38], "O206": [1.32, -2.23, 1.8], "O153": [-0.05, -3.35, -0.11], "N134": [-2.54, -0.63, -2.41], "O165": [-3.53, 0.6, -0.02], "Ga138": [0.1, -3.17, -1.94], "O278": [3.2, 1.05, 2.03], "Al214": [2.93, -2.34, 0.97], "O267": [-2.98, -0.75, 2.17], "Al178": [-0.16, 0.72, 3.95], "Al228": [3.08, 2.51, 0.98], "O234": [-1.43, -3.14, 1.88], "Ga149": [-3.07, -2.36, -1.67], "O207": [1.45, -0.15, 3.86], "Al200": [4.22, -0.01, 0.86], "O176": [-3.18, 1.88, 2.27], "Al211": [-4.43, -0.71, 0.72], "O170": [-1.85, 0.51, 4.5]}, "top, those over 0.1 Å from the start": {"H287": [0.0, 0.0, 0.0], "H286": [0.57, 0.38, -0.59], "O154": [-0.96, -0.6, 0.64], "Ga139": [-0.66, -0.04, -1.92], "Al276": [-0.31, -2.11, 1.19], "O267": [-3.09, -0.79, 2.22], "O234": [-1.49, -3.26, 1.93]}, "end, those over 0.1 Å from the start": {"H287": [-0.13, 0.46, 1.89], "H286": [-0.86, -0.73, -0.43], "O154": [-0.8, -0.26, 1.58], "Ga139": [-0.78, -0.17, -1.9], "Al276": [-0.3, -1.92, 1.16], "Al275": [-2.26, 0.84, 1.1], "O151": [-1.34, 2.22, 0.22], "O197": [0.15, 1.68, 2.63], "N124": [0.61, -1.37, -2.51], "O157": [2.67, -0.97, -0.04], "Al230": [0.07, 2.94, 1.42], "O206": [1.28, -2.21, 1.94], "O153": [-0.06, -3.2, -0.06], "O278": [3.07, 0.96, 2.02], "Al214": [2.85, -2.42, 1.04], "O267": [-3.2, -0.76, 2.15], "Al178": [-0.06, 0.89, 4.12], "O207": [1.4, -0.22, 4.04], "Al200": [4.11, -0.1, 0.86], "Al211": [-4.53, -0.75, 0.72]}}, "run_times": ["r²SCAN relaxation in our DFT code (285 atoms): 92 s on 16 vCPUs (AMD EPYC).", "r²SCAN single point with a search for lower states in our DFT code, 4 runs (285 to 287 atoms): 141 to 566 s each on 16 vCPUs (AMD EPYC, Intel Xeon).", "sketches of the reaction's routes from a model of springs: 3 s on 2 vCPUs (AMD EPYC).", "searches for saddles and their ends with a learned potential, and not DFT (287 atoms): 79 s on one shared H100.", "r²SCAN single point in our DFT code, 2 runs (287 atoms): 55 to 161 s each on 16 vCPUs (AMD EPYC, Intel Xeon).", "r²SCAN relaxation of a reaction's end in our DFT code, 4 runs (287 atoms): 99 to 366 s each on 16 vCPUs (AMD EPYC 9755, Intel Xeon, Intel Xeon 6975P-C).", "r²SCAN elastic band in our DFT code (287 atoms): 2,083 s on 16 vCPUs (Intel Xeon).", "HSE06 relaxation in our DFT code (285 atoms): 342 s on 16 vCPUs (AMD EPYC).", "HSE06 single point with a search for lower states in our DFT code (285 atoms): 611 s on 32 vCPUs (AMD EPYC).", "HSE06 relaxation of a reaction's end in our DFT code (287 atoms): 27 s on one H100.", "HSE06 relaxation of a reaction's end in our DFT code (287 atoms): 385 s on 16 vCPUs (AMD EPYC).", "HSE06 elastic band in our DFT code (287 atoms): 171 s on one H100.", "HSE06 single point with a search for lower states in our DFT code, 3 runs (287 atoms): 40 to 53 s each on one H100.", "HISS single point with a search for lower states in our DFT code, 3 runs (287 atoms): 66 to 98 s each on one H100.", "HISS single point with a search for lower states in our DFT code (285 atoms): 607 s on 32 vCPUs (AMD EPYC).", "RPBE single point with a search for lower states in our DFT code, 4 runs (285 to 287 atoms): 131 to 323 s each on 16 vCPUs (AMD EPYC, Intel Xeon).", "r²SCAN+rVV10 single point with a search for lower states in our DFT code, 4 runs (285 to 287 atoms): 280 to 382 s each on 16 vCPUs (AMD EPYC 9755, Intel Xeon).", "r²SCAN displacements of hydrogen in our DFT code, 3 runs (287 atoms): 380 to 1,241 s each on 16 vCPUs (AMD EPYC, Intel Xeon)."]}